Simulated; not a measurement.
{"formula": "Cd3BeS4", "space_group": "P-43m", "property": "point defect", "of": {"defect": "interstitial S"}, "method": {"name": "r²SCAN supercell at one k-point, searched from several starting structures in PBEsol, corrected for its size, and set against HSE06's band edges", "program": "VASP 6.6.1, with our DFT code for the band edges and the permittivity, and pydefect 0.10.1 for the correction"}, "notes": ["The remaining notes are on the crystal's structure and ground state.", "The gap in r²SCAN is typically 20 to 30% too narrow, by our tests."], "caution": "Some of these results are doubtful; see the notes after them.", "values": {"host_band_gap_eV": 2.76, "stable_charges": [2, 1, 0, -2], "transition_levels": [{"charges": "+2/+1", "above_valence_band_eV": 0.31, "below_conduction_band_eV": 2.44}, {"charges": "+1/0", "above_valence_band_eV": 0.69, "below_conduction_band_eV": 2.07}, {"charges": "0/-2", "above_valence_band_eV": 2.07, "below_conduction_band_eV": 0.68}], "formation_energy_with_fermi_level_at_valence_band_top_eV": {"+2": 0.44, "+1": 0.75, "0": 1.44, "-2": 5.59}, "formation_energy_with_fermi_level_in_mid_gap_eV": 1.44, "growth_for_these_energies": {"favours_the_defect": "most", "chemical_potentials_from_elements_at_0_K_eV": {"S": 0.0}, "in_equilibrium_with": ["the phases into which the crystal would decompose, in its place", "elemental S"]}, "opposite_growth": {"chemical_potentials_from_elements_at_0_K_eV": {"S": -1.62}, "in_equilibrium_with": ["the phases into which the crystal would decompose, in its place", "elemental Cd", "solid CdS from the Materials Project"], "adds_to_formation_energy_eV": 1.62}, "unpaired_electrons": {"+2": 0, "+1": 1, "0": 0, "-2": 0}}, "structure": {"cell": {"a": 5.616}, "sites": [["Cd", "3c", 0, 0.5, 0.5], ["Be", "1a", 0, 0, 0], ["S", "4e", 0.2216, 0.2216, 0.2216]], "relaxed_in": "r²SCAN", "starting_structure": "a calculated one from the Alexandria database"}, "ground_state": {"method": "r²SCAN", "program": "our DFT code", "energy_above_hull_meV_per_atom": 51, "magnetic_order": "none"}, "notes_on_the_results": {"notes": ["Charges from +2 to −2 were calculated, in a supercell of 48 atoms whose images lie 9.7 Å apart. There, at one mean-value k-point, away from Γ, VASP relaxed 16 defect structures with PBEsol, and then, with r²SCAN, the best at each charge that the defect held. A relaxation stops, often at its first step in the second functional, once it is predicted to gain under 4 meV more in the first or 8 meV in the second, and that gain is counted. One that runs out of steps may have up to 50 meV left. The size correction (after Kumagai and Oba) uses a static permittivity of 9.0.", "Aligned by the mean electrostatic potential, HSE06's valence-band top lies 0.42 eV below r²SCAN's, and its conduction-band bottom 0.16 eV above r²SCAN's, whose gap is 2.18 eV with the supercell's settings. Unless it is said below, a deep level stays put while those edges move, so its depth changes by that edge's shift.", "The level (0/−2) takes more than one electron at once (negative U), and there the charge −1 lies 0.41 eV higher with its hole self-trapped (and its self-interaction taken out).", "At a charge of −2, it has 6 Cd at 2.60 to 2.70 Å and 4 S at 3.11 Å. At a charge of 0, it has 1 S at 2.13 Å and 2 Cd at 2.52 to 2.59 Å, and one S atom has moved 1.1 Å away from it. At a charge of +1, with one unpaired electron and 71% of the atoms' spin on two S, it has 1 S at 2.04 Å, and one S atom has moved 1.1 Å away from it. At a charge of +2, it has 1 Be at 2.05 Å and 2 S at 2.07 to 2.11 Å, and one S atom has moved 0.8 Å away from it.", "These energies put the crystal 51 meV per atom above its competing phases of other formulas, so it is taken as level with them, which narrows the chemical potentials' range or fixes them.", "The following capture's numbers are only for information, and aren't settled, since one of its two states is never stable. At a charge of −1 the defect can capture an electron from the conduction-band bottom, which frees 1.10 eV. The atoms then move, by 3.2 amu^½ Å in mass-weighted distance, and give 0.60 eV to phonons, so the emission peaks at 0.49 eV. Of that relaxation, 0.14 eV is the correction for the cell's size, mostly for the ions' polarisation beyond it. The motion and its forces are only those within the cell. By the forces that set off that motion, the phonons' mean energy is 44 meV, and so the Huang–Rhys factor is 14. That makes the band 0.38 eV wide at half its height in the cold, and 0.46 eV at 300 K. The two states' parabolas cross 0.10 eV up, which is the classical barrier to capture without light. Any error in HSE06's gap passes into these energies. This capture is at the level (−1/−2), 1.66 eV above the valence-band top and 1.10 eV below the conduction-band bottom. That isn't among the levels above, since the state at a charge of −1 misses being stable by 0.41 eV where it comes nearest. In that state the hole traps itself. It is shared by two S, which close from 3.10 to 2.80 Å and hold 31% and 26% of its orbital.", "With the Fermi level at the valence-band top, the formation energy is 3.93 eV at a charge of −1. By these runs that charge is never stable.", "No growth is in equilibrium with so unstable a crystal. Its own atoms' chemical potentials are on average 0.05 eV higher than those that are used, and one element's may be many times that, which would shift the formation energies, but not the levels.", "The level (+2/+1) lies inside r²SCAN's own valence band, and would leave the gap if it moved with that edge to HSE06's. Each charge's spin was chosen at a k-point that splits degenerate levels, and in PBEsol unless another came close there, so a higher one may be the true one. Only its likeliest places were calculated, so a lower one may have been missed. Only the nearest neighbours are listed, so longer bonds may be left out. HSE06 often makes so wide a gap too narrow, by a few tenths of an eV or, in the widest, by over 2 eV, so levels may lie further from one edge or both than is given, and one just inside the true gap may be missed. The edges' error also passes into the formation energies of charged states, and of those with a shallow or localised carrier."], "on_the_method": {"known_error": "This sort of defect wasn't checked systematically, but donors' levels deeper than 0.1 eV were 0.4 eV from measured ones on average, and anion vacancies' 0.6 eV; formation energies were 0.5 eV off for Schottky and Frenkel pairs, nearly all in halides, and a like calculation of neutral oxygen vacancies was 0.8 eV off."}}, "run_times": {"this_property": ["Our DFT code, r²SCAN single point (8 atoms, 54 k-points): 6 s on 4 vCPUs (AMD EPYC).", "Our DFT code, HSE06 single point with band energies (8 atoms, 54 k-points, bands at 2 k-points): 23 s on 16 vCPUs (AMD EPYC).", "Our DFT code, r²SCAN single point with band energies (8 atoms, 5×5×5 k-mesh, bands at 4 k-points): 6 s on 4 vCPUs (AMD EPYC).", "Our DFT code, r²SCAN DFPT Γ-point phonons, permittivity and Born charges with their ground state (8 atoms, 5×5×5 k-mesh, further k-points of its own for the field's response): 24 s on 16 vCPUs (AMD EPYC).", "pydefect, finite-size charge corrections, 26 runs: 2 to 5 s each on 4 vCPUs, summing to 65 s.", "Its runs, timed or not, include those on the perfect crystal, and any on an element, but not those behind its hull of competing phases."]}}